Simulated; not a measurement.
{"film": "amorphous In₂O₃", "defect": "one added F", "series": "Added F atoms in amorphous In₂O₃, from site to site", "method": "Plane-wave PAW DFT in our DFT code, at the one k-point (¼, ¼, ¼) and at the film's own fixed lattice. r²SCAN found the structures, with the middle of a smooth cutoff at 330 eV in the searches and then at 540 eV. HSE06, DD-PBE0 and HISS are single points at those structures, at 510 eV. DD-PBE0 has 1/ε∞ = 0.243 of exact exchange, by the film's calculated ε∞, and HISS is a double range-separated hybrid. An even number of electrons was relaxed without spin, and then tested for a lower magnetic state in r²SCAN, but not in the hybrids. \"HSE06, relaxed\" is no single point, but has each structure converged again in HSE06. At each charge DFT relaxed starting structures about the site. Where a first round of those gave a form of the wanted sort, with an even number of electrons, a learned potential proposed more. The lowest form of that sort was taken, which needn't be the lowest in the cell. Where hops were searched, it then settled, step by step, into any lower minimum that it reaches with its charge kept, either over less than 0.2 eV or, if that minimum is no hop away, by a way no higher than its lowest hop. The film wasn't annealed about it. Only the ion F⁻ was searched, between the film's atoms or in the place of an O that it pushes out. The first starts lay within about 3.5 Å of the chosen O, and were followed wherever they relaxed to. A formation energy has the Fermi level at the same method's conduction edge, counts F from ½F₂ at rest, and has Kumagai and Oba's correction for a charge's images. The edges are from a 2×2×2 mesh through Γ. Electrons that spread over more than a quarter of the atoms are the band's, and give no value. Atoms' charges and spins, lengths and harmonic wavenumbers are r²SCAN's, the last with all but the defect's own atoms held. A free energy adds the ideal gases, those atoms' modes and an O₂'s spin states, less the chosen O's three modes for each O of the film that those atoms include or replace, and no other change in the film's vibrations or edges. To see whether the glass itself had relaxed, each of r²SCAN's forms was undone and relaxed, which can miss a gain. A form one hop away wasn't, and may include one. It's the end of a hop that was recorded, and others may end lower. In, Ga and Zn count as bonded to O, F or N within 2.65, 2.35 and 2.5 Å, and to Cl within 0.35 more. Two anions are bonded within 2.1 Å, or 2.3 with Cl. A metal's count of O leaves out an added O₂. Its bond to O is broken or made if it passes that length by 0.15 Å on both sides. Coordinates are in Å from the middle of the defect's anions, or from the O that has most of a lone hole, as are a form's distances to the chosen site and to other forms. The film's change leaves out any atom that is added or taken out, with its bonds.", "film's_making": "The film is modelled by 7 cubic, periodic and stoichiometric cells of 180 atoms, with no surface and no hydrogen of their own. A learned potential cooled each from a melt, at 30 K/ps from 1,900 to 700 K, at no pressure. Most compositions were cooled more slowly, but those like this one then tend to crystallise. 5 more of this film's cells were dropped for beginning to crystallise. r²SCAN relaxed the cells to zero pressure, though a cube keeps a shear stress of about 1 GPa, and aged them: it put a vacancy (neutral, and +2) or a proton at each O, or a hydride beside each metal atom, relaxed, undid that and relaxed again, and kept any form that was over 0.04 eV lower with no O–O or metal–metal bond. A wider search can still find lower ones. A sputtered or ALD film isn't made so, and its structure may differ.", "known_errors": "At 30 sites of ten such defects in three compositions, r²SCAN's search was repeated with up to twice the starts and other random shakes. Of their 55 forms, 51 kept their energy within 0.05 eV. The other four differed by 0.3 to 0.5 eV (20 to 35% of r²SCAN's mean gap), two each way, so a search can miss a lower form. In cells four times as large, relaxed again in r²SCAN at the lower cutoff and with no new search, 55 formation energies moved by 0.13 eV, and 39 levels by 0.12 (root mean squares; both about 9% of that gap). Those of charged added O, of two holes and of two trapped electrons moved by up to 0.5. At the same structures, 16 r²SCAN levels differed in VASP by 0.04 eV, and 47 formation energies by 0.08 (root mean squares; 3 and 6% of that gap).", "lab_check": "No energy or level of this defect in an amorphous film was compared with a measurement, so those and their trends with composition are unchecked. In crystals, the enthalpies of making ZnF₂ and GaF₃ from their metals' oxides and F₂, with O₂ given off, were compared with measured ones, at 298 K and with r²SCAN's harmonic modes. HSE06's were 2.5% off (0.05 eV for each F; a root mean square), within our bar of 0.2 eV, r²SCAN's and DD-PBE0's 3%, and HISS's 6%. HSE06's gap of amorphous InGaZnO₄ is 21% under measured ones, and DD-PBE0's and HISS's are 8 to 9% over.", "cell": {"atoms": "In72 O108", "side_Å": 13.45, "film's_density_g/cm³": 6.77}, "site": "cell 6, site 78, an O that was chosen at random, apart from its cell's others", "cell's_gap_eV": {"r²SCAN": 0.92, "HSE06": 1.88, "DD-PBE0": 2.5, "HISS": 2.83, "HSE06, relaxed": 1.95}, "calculated_static_permittivity_in_the_correction": 15.9, "charges": [{"charge": "−1", "starting_structures": "54", "it_is": "a fluoride ion", "its_anions": [{"atom": "F", "its_metals_(and_how_many_O_each_has)": "In at 2.24 Å (5 O), In at 2.40 Å (5 O), In at 2.41 Å (5 O), In at 2.58 Å (4 O)", "Bader_charge_e": -0.82}], "from_the_chosen_site_Å": 4.09, "film's_change": {"furthest_move": "O by 2.90 Å", "move_over_0.5_Å": "5 O", "bonds_broken": "5 In–O", "bonds_made": "4 In–O"}, "atoms_within_3.5_Å_xyz": "F 0.00 0.00 0.00; In -0.80 1.35 1.59; In -1.31 -1.15 -1.65; In 0.51 1.83 -1.48; In 2.21 0.18 1.31; O 2.38 0.83 -0.64; O -0.60 0.52 -2.68; O 0.12 2.82 0.35; O -0.43 -2.80 -0.57; O -1.47 -0.66 2.40; O -2.58 -1.36 0.03; O -2.54 1.45 0.52; O 0.91 0.92 2.72; In -1.33 -2.52 1.39; O 2.65 -1.68 0.54", "its_own_atoms'_wavenumbers_cm⁻¹": [306, 275, 196], "formation_energy_eV": {"r²SCAN": -3.31, "HSE06": -3.3, "DD-PBE0": -3.58, "HISS": -4.16, "HSE06, relaxed": -3.32}, "of_which_the_images'_correction_in_r²SCAN_eV": 0.08, "to_add_for_a_free_energy_eV": {"against": "1 bar of F₂", "100 °C": 0.32}}], "note_on_the_runs": "A run of rough relaxations has up to four, with the time of all and the steps of the longest.", "run_times": ["rough r²SCAN relaxations of a search, in our DFT code, 17 runs (180 to 181 atoms): 102 to 3,488 s each on 4 vCPUs (AMD EPYC, Intel Xeon).", "relaxations with a learned potential, and not DFT (181 atoms): 4 s on one shared H100.", "r²SCAN relaxation and single point, in our DFT code (181 atoms): 638 s on 8 vCPUs (Intel Xeon).", "single points in HSE06, DD-PBE0, HISS, with the search for lower states, in our DFT code (181 atoms): 50 s on one H100.", "HSE06 relaxation and single point, in our DFT code (181 atoms): 36 s on one H100.", "r²SCAN force constants by finite differences, in our DFT code, 2 runs (180 to 181 atoms): 244 to 383 s each on 8 vCPUs (AMD EPYC).", "the molecule F₂ in each method, with its modes, in our DFT code (2 atoms): 136 s on 8 vCPUs (AMD EPYC).", "rough r²SCAN relaxations of a search, in our DFT code (180 atoms): 38 s on 8 vCPUs (AMD EPYC).", "r²SCAN relaxation and single point, in our DFT code (180 atoms): 14 s on one H200.", "single points in HSE06, DD-PBE0, HISS, with the search for lower states, in our DFT code (180 atoms): 45 s on one H200.", "HSE06 relaxation and single point, in our DFT code (180 atoms): 21 s on one H200.", "single points in r²SCAN, HSE06, DD-PBE0, HISS, with the search for lower states, in our DFT code (180 atoms): 143 s on one H200.", "single points in HSE06, with the search for lower states, in our DFT code (180 atoms): 47 s on one H200."]}